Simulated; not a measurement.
{"formula": "Ag4AuZn10", "space_group": "C2/m", "property": "orbital make-up of the electronic states", "method": {"name": "r²SCAN, with Löwdin's projections of the states", "program": "our DFT code", "known_error": "In our tests on 61 crystals, our DFT code and VASP agreed within 0.05 eV on a centre and 1 point on a share nine times in ten, but another choice of orbitals often changes a share by 10 to 60% of itself, and typically moves a centre by 0.1 eV, or by 0.3 for an early metal's d and 0.7 for a metal's p."}, "notes": ["Our DFT code projects the states on free atoms' orbitals, made orthogonal by Löwdin's method, and our own script averages over energy, so counts and shares are approximate.", "A shell's centre is the mean energy of the middle 80% of its filled states, over all its element's atoms, and its marks are the means around their 10% and 90% points. Its count includes its share of the bonds, so a formally empty shell has one too.", "In our tests against measurement (in arXiv:1505.05245 and arXiv:2007.11150), r²SCAN put the d states of Zn and Cd 1.6 to 3.2 eV too high.", "Energies are from the Fermi level, and states are counted down to −12 eV, or −17 for Zn 3d. A shell may have gaps between its marks, so its centre is a mean and needn't be a level. Weight in a distant band can pull a mark far out, and the centre too.", "Densities of states are of both spins, and are converged to about 5%, except beside narrow peaks and in dips. Those at the Fermi level are averaged over about 0.1 eV, so beside a steep edge they take in its tail.", "These states are calculated without spin–orbit coupling, which would split Au 5d."], "caution": "Some of these results are doubtful; see the notes after them.", "values": {"filled_shells": {"Ag 4d": {"electrons_per_atom": 9.9, "centre_eV": -5.34, "lower_mark_eV": -6.8, "upper_mark_eV": -4.4}, "Au 5d": {"electrons_per_atom": 9.8, "centre_eV": -5.06, "lower_mark_eV": -7.0, "upper_mark_eV": -3.8}, "Zn 3d": {"electrons_per_atom": 10.0, "centre_eV": -7.63, "lower_mark_eV": -8.1, "upper_mark_eV": -6.9}}, "states_at_the_fermi_level_per_eV_per_atom": 0.29, "mean_states_per_eV_per_atom_in_ranges_from_the_fermi_level": {"−1.5 to 0 eV": 0.3, "−0.3 to 0 eV": 0.27, "0 to 0.3 eV": 0.29, "0 to 1.5 eV": 0.24}, "shares_at_the_fermi_level_percent": {"Ag 4d": 3, "Au 5d": 1, "Zn 3d": 1, "the rest": 94}, "states_at_the_fermi_level_per_eV_per_atom_of_its_element": {"Ag 4d": 0.034, "Au 5d": 0.054, "Zn 3d": 0.005}}, "structure": {"cell": {"a": 9.812, "b": 7.488, "c": 7.374, "beta": 116.45}, "sites": [["Ag", "4i", 0.2027, 0, 0.7978], ["Ag", "4i", 0.4032, 0, 0.6048], ["Au", "2a", 0, 0, 0], ["Zn", "4h", 0, 0.1934, 0.5], ["Zn", "8j", 0.1008, 0.3043, 0.901], ["Zn", "8j", 0.2005, 0.1894, 0.3017]], "relaxed_in": "r²SCAN", "starting_structure": "a calculated one from the Alexandria database"}, "ground_state": {"method": "r²SCAN", "program": "our DFT code", "energy_above_hull_meV_per_atom": 84, "magnetic_order": "none"}, "notes_on_the_results": {"notes": ["Within 1.5 eV of the Fermi level the density of states, per eV and atom and averaged over about 0.1 eV, is highest (0.33) at −0.85 eV. Within 1.5 eV of the Fermi level it is lowest (0.20) at the upper end of that range.", "The rest of the states lies in shells that aren't named, such as most elements' outer s, or in no orbital, as between the atoms. At the Fermi level it is so large that the named shells are a poor description. Most metals' empty p shells aren't projected on, so their neighbours' counts and shares take in part of that weight."]}, "run_times": {"this_property": ["Our DFT code, r²SCAN single point with density of states (15 atoms, 6×6×6 k-mesh, 1,440-point k-mesh for the density of states): 44 s on 16 vCPUs (AMD EPYC)."]}}